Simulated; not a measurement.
{"formula": "Al2CrS4", "space_group": "P-1", "property": "phonon spectrum", "method": {"name": "harmonic phonons by finite displacements in r²SCAN", "program": "The DFT code for the forces and phonopy 4.13 for the interpolation, with our own scripts for the force constants and sums", "known_error": "In our tests of r²SCAN on magnetic insulators, mostly with a U, the highest optical frequency at Γ, without any longitudinal shift, was typically 1% from the measured one and at worst 35% (17 crystals), and the entropy, which lacks the spins' part, up to 22% too low (4)."}, "notes": ["The force constants are from frozen waves at 8 distinct wavevectors, on a superlattice that is at least 7 Å across.", "The LO–TO splitting is from Born charges and ε∞ found by perturbation theory with PBEsol+U, on the crystal as relaxed in PBEsol+U, with a U of 2.8 eV on Cr, so the longitudinal modes and the highest frequency are less sure than the rest.", "The optical frequencies at Γ are without the shift of the longitudinal modes.", "On a superlattice under 10 Å across the displacements may be off by 5% or more, since it has few of the long waves on which they rest.", "The sums over the modes are given whether or not the crystal survives to each temperature, and leave out anharmonicity, thermal expansion and the spins' part.", "An instability between the calculated wavevectors could be missed, as could a weak one to a uniform strain.", "The Debye temperature is that of a Debye spectrum with the same mean frequency, and can lie far from the usual one, which rests on the sound waves.", "The dispersion's lines are in the reciprocal axes of the conventional cell, and run from Γ up to the wave that doubles the primitive cell. A point with * is interpolated, which is least sure for the lowest branches, and can make a real mode imaginary. At ζ = 0 the longitudinal modes have their shift for that direction. On a superlattice under 10 Å across, a low mode with * can be off by half or more, as one was in our test of HfVGe.", "Wavevectors q are in the reciprocal axes of the conventional cell.", "The remaining notes are on the crystal's structure and ground state.", "r²SCAN can choose the wrong magnetic order, or give one to a crystal that really has none."], "caution": "The crystal's structure or ground state is in some doubt; see the notes after the results.", "structure": {"cell": {"a": 3.529, "b": 5.975, "c": 6.686, "alpha": 64.12, "beta": 78.97, "gamma": 88.15}, "sites": [["Al", "2i", 0.2506, 0.2504, 0.4719], ["Cr", "1a", 0, 0, 0], ["S", "2i", 0.1648, 0.8117, 0.7391], ["S", "2i", 0.3313, 0.6956, 0.2869]], "relaxed_in": "r²SCAN", "starting_structure": "a calculated one from the Alexandria database"}, "values": {"has_imaginary_modes": false, "highest_frequency_cm-1": 477, "optical_frequencies_at_gamma_cm-1": [55, 162, 172, 188, 198, 209, 216, 220, 260, 290, 310, 328, 333, 334, 364, 380, 400, 422], "highest_longitudinal_frequency_at_gamma_cm-1": 471, "frequencies_at_zone_boundary_cm-1": {"q = (0, 1/2, 0)": [48, 80, 111, 124, 159, 161, 170, 199, 212, 218, 269, 271, 301, 323, 325, 328, 343, 356, 365, 410, 422], "q = (0, 1/2, 1/2)": [49, 92, 110, 120, 122, 166, 179, 203, 211, 236, 253, 279, 283, 315, 320, 325, 334, 358, 372, 417, 454], "q = (0, 0, 1/2)": [55, 60, 95, 130, 139, 160, 179, 188, 195, 217, 232, 246, 301, 320, 332, 335, 338, 346, 384, 409, 477], "q = (1/2, 0, 1/2)": [61, 139, 149, 159, 185, 189, 214, 215, 228, 260, 267, 292, 293, 305, 313, 344, 348, 359, 363, 384, 385], "q = (1/2, 1/2, 1/2)": [63, 136, 156, 164, 179, 182, 196, 207, 212, 243, 244, 264, 270, 311, 338, 339, 365, 371, 377, 397, 402], "q = (1/2, 0, 0)": [65, 121, 147, 170, 192, 197, 212, 219, 222, 258, 258, 283, 293, 304, 324, 331, 358, 362, 375, 377, 393], "q = (1/2, 1/2, 0)": [68, 130, 148, 160, 174, 182, 191, 192, 220, 242, 248, 253, 294, 325, 334, 342, 353, 365, 371, 407, 422]}, "dispersion_cm-1": {"(ζ, 0, 0)": {"ζ = 0": [0, 0, 0, 66, 162, 188, 195, 199, 209, 217, 220, 261, 290, 310, 332, 333, 363, 380, 400, 412, 431], "ζ = 1/8*": [23, 49, 59, 90, 176, 181, 198, 201, 214, 223, 234, 259, 294, 306, 328, 340, 362, 379, 393, 407, 424], "ζ = 1/4*": [46, 74, 101, 150, 172, 183, 206, 210, 227, 249, 254, 260, 291, 299, 327, 342, 357, 374, 380, 386, 414], "ζ = 3/8*": [60, 104, 135, 168, 185, 189, 208, 213, 240, 256, 262, 279, 283, 306, 326, 338, 344, 367, 374, 380, 402], "ζ = 1/2": [65, 121, 147, 170, 192, 197, 212, 219, 222, 258, 258, 283, 293, 304, 324, 331, 358, 362, 375, 377, 393]}, "(0, ζ, 0)": {"ζ = 0": [0, 0, 0, 63, 162, 172, 188, 199, 209, 220, 225, 260, 290, 310, 330, 333, 359, 380, 400, 407, 439], "ζ = 1/8*": [24, 30, 50, 67, 160, 170, 176, 205, 218, 219, 230, 256, 294, 310, 330, 332, 354, 379, 398, 407, 436], "ζ = 1/4*": [40, 56, 76, 102, 154, 157, 176, 210, 215, 221, 243, 263, 296, 312, 329, 330, 347, 375, 387, 408, 430], "ζ = 3/8*": [47, 73, 97, 131, 148, 156, 174, 206, 212, 218, 256, 280, 296, 313, 326, 328, 347, 367, 369, 409, 424], "ζ = 1/2": [48, 80, 111, 124, 159, 161, 170, 199, 212, 218, 269, 271, 301, 323, 325, 328, 343, 356, 365, 410, 422]}, "(0, 0, ζ)": {"ζ = 0": [0, 0, 0, 81, 162, 176, 188, 198, 209, 220, 220, 280, 290, 310, 328, 333, 335, 364, 380, 400, 469], "ζ = 1/8*": [17, 28, 45, 80, 162, 174, 187, 194, 207, 216, 223, 275, 294, 311, 327, 334, 335, 360, 382, 401, 471], "ζ = 1/4*": [33, 53, 76, 87, 161, 165, 182, 188, 205, 215, 225, 265, 299, 316, 327, 335, 336, 354, 384, 405, 473], "ζ = 3/8*": [46, 65, 82, 122, 144, 161, 179, 188, 200, 216, 228, 253, 301, 320, 329, 336, 337, 349, 384, 408, 476], "ζ = 1/2": [55, 60, 95, 130, 139, 160, 179, 188, 195, 217, 232, 246, 301, 320, 332, 335, 338, 346, 384, 409, 477]}}, "density_of_states": {"bin_width_cm-1": 25, "percent_of_modes": [0, 1, 4, 2, 4, 6, 8, 8, 9, 7, 8, 7, 4, 10, 10, 7, 4, 1, 0, 0]}, "mean_frequency_cm-1": 253, "mean_frequency_by_element_cm-1": {"Al": 280, "Cr": 157, "S": 263}, "debye_temperature_of_the_mean_frequency_K": 485, "widest_gap_cm-1": 0, "zero_point_energy_meV_per_atom": 47.0, "vibrational_free_energy_meV_per_atom": {"50 K": 47, "100 K": 45, "200 K": 33, "298 K": 12, "600 K": -93, "1000 K": -289}, "vibrational_entropy_J_per_K_mol_atoms": {"50 K": 1.7, "100 K": 6.2, "200 K": 16.4, "298 K": 24.5, "600 K": 40.7, "1000 K": 53.2}, "isochoric_heat_capacity_J_per_K_mol_atoms": {"50 K": 3.4, "100 K": 10.3, "200 K": 18.7, "298 K": 21.8, "600 K": 24.1, "1000 K": 24.6}, "isochoric_specific_heat_at_298_K_J_per_g_K": 0.65, "mean_on_site_force_constant_N_per_m": {"Al": 141, "Cr": 104, "S": 146}, "rms_displacement_along_one_axis_at_298_K_Å": {"Al": 0.091, "Cr": 0.139, "S": 0.085}, "rms_displacement_along_one_axis_at_0_K_Å": {"Al": 0.053, "Cr": 0.056, "S": 0.049}, "rms_displacement_by_axis_at_298_K_Å": {"Al": {"a": 0.087, "b": 0.082, "c": 0.099}, "Cr": {"a": 0.175, "b": 0.12, "c": 0.082}, "S": {"a": 0.086, "b": 0.079, "c": 0.085}}}, "ground_state": {"method": "r²SCAN", "program": "dft", "energy_above_hull_meV_per_atom": 45, "magnetic_order": "antiferromagnetic"}, "notes_on_the_results": {"notes": ["The zone's boundary is listed only where a wave doubles the cell. The softest mode there has 80% of its kinetic energy on Cr and 11% on S. Cr moves furthest.", "The spectrum has no gap wider than 6 cm⁻¹.", "The forces are those of its calculated antiferromagnetic order at 0 K.", "The remaining notes are on the crystal's structure and ground state.", "The crystal's relaxation began in space group C2/m with 7 atoms in the primitive cell, and didn't keep that symmetry.", "Another structure of this formula, one from the Materials Project in space group Imma, lies 11 meV per atom below the crystal.", "Against the structure on which the magnetic orders were first compared, the lowest one's relaxation strains the crystal by up to 6.0% and shifts atoms by up to 0.12 Å.", "Without a U, the gap in r²SCAN of a compound with moments on an open d shell can be several times too narrow."]}, "run_times": {"this_property": ["r²SCAN single point, 109 runs (spin-polarised): from 12 s (14 atoms, 216 k-points) to 90 s (28 atoms, 108 k-points) on 16 vCPUs, summing to 81 min.", "PBEsol+U single point, 4 runs (14 atoms, spin-polarised): from 7 s (24 k-points, light settings) to 21 s (48 k-points) on 4 vCPUs (Intel Xeon), summing to 49 s.", "PBEsol+U single point, 2 runs (14 atoms, spin-polarised): 13 s (192 k-points) and 16 s (180 k-points) on 16 vCPUs (Intel Xeon).", "PBEsol+U search for the lowest filling of the orbitals, 2 runs (14 atoms, 12 k-points, spin-polarised, light settings): 7 to 8 s each on 4 vCPUs (Intel Xeon).", "PBEsol+U relaxation (14 atoms, 80 k-points, spin-polarised, 6 steps): 17 s on 16 vCPUs (Intel Xeon).", "PBEsol+U single point with band energies, 3 runs (14 atoms, 180 k-points, spin-polarised): from 14 s (bands at 30 k-points) to 35 s (bands at 303 k-points) on 16 vCPUs (Intel Xeon), summing to 67 s.", "PBEsol+U DFPT permittivity and Born charges with their ground state (14 atoms, 120 k-points, further k-points of its own for the field's response, spin-polarised): 80 s on 16 vCPUs (Intel Xeon).", "phonopy, phonon spectrum and thermal properties from given force constants (7 atoms): 3 s on 4 vCPUs (AMD EPYC).", "phonopy, phonon density of states from given force constants (7 atoms): 2 s on 4 vCPUs (AMD EPYC).", "phonopy, phonon dispersion from given force constants (7 atoms): 2 s on 4 vCPUs (AMD EPYC).", "Together these used 22 vCPU-hours."]}}